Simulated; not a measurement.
{"formula": "Fr2BeTe2", "space_group": "Ibam", "property": "refractive index and optical absorption", "method": {"name": "r²SCAN+rVV10 by independent particles, moved to HSE06's gap, without excitons, local fields, phonons or spin–orbit coupling", "program": "dft", "known_error": "In our tests on 54 crystals with direct gaps over 1.2 eV, it missed the refractive index measured below the gap by 3% on average, while Abbe numbers were about a quarter too high, and absorption near the edge was often only half the measured."}, "notes": ["If p, d or f levels of Te form a band edge, spin–orbit coupling mixes them, which can shrink the spread between polarisations.", "The onsets share the error of HSE06's gap. In our tests on 150 semiconductors to which it gave 1 to 4 eV, HSE06 missed the measured gap by 0.3 eV on average, and was up to about 1 eV too narrow in ionic ones.", "The remaining notes are on the crystal's structure and ground state.", "Nearly all the compounds of Fr from which the hull is built are copies of like elements' compounds, so a missing competing phase is likelier than usual.", "The gap in r²SCAN+rVV10 is typically 20 to 30% too narrow, by our tests.", "With spin–orbit coupling a gap in r²SCAN+rVV10 is usually too narrow, so it needn't be nearer the real one than the gap without."], "caution": "Some of these results are doubtful; see the notes after them.", "structure": {"cell": {"a": 7.822, "b": 15.209, "c": 6.84}, "sites": [["Fr", "8j", 0.1678, 0.3523, 0], ["Be", "4a", 0, 0, 0.25], ["Te", "8j", 0.1619, 0.0896, 0]], "relaxed_in": "r²SCAN+rVV10", "starting_structure": "a guess, made by putting other elements into another crystal's structure, with its cell estimated from like compounds, by learned potentials and a fit to DFT's volumes"}, "values": {"refractive_index_at_long_wavelengths": 2.22, "electronic_permittivity": 4.93, "refractive_index_at_589_nm": 2.37, "refractive_index_at_589_nm_by_polarisation": {"along a": 2.33, "along b": 2.35, "along c": 2.44}, "birefringence_at_long_wavelengths": 0.087, "birefringence_at_589_nm": 0.101, "abbe_number": 9.8, "onset_of_direct_absorption_at_1_per_μm_eV": 3.0, "onset_above_band_gap_eV": 0.26, "onset_of_direct_absorption_at_10_per_μm_eV": 3.34, "direct_absorption_at_589_nm_per_μm": 0, "efficiency_of_an_ideal_solar_cell_0.5_μm_thick_by_direct_absorption_percent": 4.3}, "ground_state": {"method": "r²SCAN+rVV10", "program": "dft", "energy_above_hull_meV_per_atom": 0, "magnetic_order": "none"}, "notes_on_the_results": {"notes": ["Every transition is moved up by 0.34 eV, which makes the least direct gap 2.93 eV, as in HSE06. The band gap in HSE06 is 2.74 eV, and without phonons nothing is absorbed between the two.", "The transition across r²SCAN+rVV10's least direct gap, at Γ, is allowed: its Kane energy 2|p|²/m is 2.94 eV, as a mean over polarisations (8.8 along a, 0.00 along b and 0.00 along c). Another strong transition lies only 0.09 eV higher, and isn't counted.", "Some polarisation reaches 1 per μm at 2.94 eV, and at 3.14 eV all of them do, a spread of 0.20 eV. By axis, it is first reached at 2.94 eV along a, 3.02 eV along b and 3.14 eV along c.", "Up to 10 eV, the mean ε₂, smoothed by 0.1 eV, has a peak of 8.2 at 5.5 eV.", "Sunlight (AM1.5G) offers 3.6 mA/cm² above the band gap of 2.74 eV, of which a film 500 nm thick on a mirror, with no reflection at its front, absorbs 1.9 by direct transitions. With only the radiative loss of a perfect absorber with that gap, a film's efficiency would be 4.3%.", "Spin–orbit coupling, which is left out, narrows the least direct gap by 0.26 eV, and may move the onsets by as much. The Abbe number would be lower, with the edge so near to blue light."]}, "run_times": {"this_property": ["HSE06 single point with band energies (10 atoms, 32 k-points, bands at 7 k-points): 25 s on 32 vCPUs (Intel Xeon).", "r²SCAN+rVV10 single point with independent-particle optics, 2 runs (10 atoms, 48 k-points): 62 s (1 k-point for the optics, 27 empty bands) and 13 min (68 empty bands, k·p interpolation between the k-points) on 4 vCPUs (Intel Xeon).", "Together these used 71 vCPU-minutes."]}}